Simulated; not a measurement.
{"material": "amorphous Ge₂₄As₇Se₄₀Te₂₉", "nominal_atomic_percent": {"As": 7.0, "Ge": 24.0, "Se": 40.0, "Te": 29.0}, "how_its_cells_were_made": "A learned potential (a NEP) cooled 6 melts of about 100 atoms (starting temperature 1200 K) at 0.7 K/ps, under 0.3 GPa, and another, PET-MAD, annealed them. VASP, in r²SCAN+rVV10 without spin, then relaxed each glass's atoms and volume at 0 K. The melts were cooled under a load, which was chosen to bring six trial glasses near their measured densities. So fast a quench leaves more disorder than a real glass has, and the composition may really crystallise or unmix.", "cell": "Number 3 of 6. One cell's values scatter about the glass's.", "atoms_in_the_cell": {"As": 6, "Ge": 24, "Se": 40, "Te": 29}, "structure": {"method": "A learned potential's quench, last relaxed in r²SCAN+rVV10 by our DFT code.", "cubic_cell_side_angstrom": 14.736, "positions_angstrom": {"As": [[0.2, 4.28, 12.88], [8.09, 14.64, 0.95], [11.64, 13.88, 1.1], [3.83, 7.3, 8.4], [6.4, 3.43, 7.38], [7.08, 2.55, 3.47]], "Ge": [[7.95, 11.58, 10.19], [1.84, 12.36, 12.48], [3.1, 13.93, 7.11], [11.35, 5.5, 12.38], [0.09, 10.14, 14.57], [10.38, 3.13, 12.62], [8.42, 2.0, 9.68], [11.12, 7.33, 4.23], [5.04, 7.77, 1.64], [2.02, 7.64, 14.68], [11.99, 2.05, 8.64], [5.56, 8.34, 4.65], [12.2, 14.09, 5.87], [11.87, 10.4, 1.9], [5.55, 12.53, 1.32], [3.44, 13.42, 3.98], [5.08, 1.45, 4.51], [13.84, 5.18, 9.67], [7.01, 10.21, 7.06], [1.65, 14.22, 9.7], [10.04, 12.11, 6.94], [5.64, 12.33, 12.94], [5.08, 4.12, 9.46], [13.65, 7.31, 6.25]], "Se": [[7.05, 13.5, 2.85], [2.28, 1.19, 8.14], [3.78, 11.56, 2.61], [3.32, 0.84, 2.99], [7.38, 13.39, 11.65], [4.14, 8.78, 14.46], [6.48, 12.05, 8.43], [6.79, 8.97, 2.71], [0.89, 8.76, 12.8], [2.06, 14.68, 12.0], [3.22, 12.56, 9.0], [13.53, 2.89, 10.29], [13.46, 0.96, 7.1], [6.9, 1.16, 8.05], [5.16, 13.95, 5.7], [1.24, 12.24, 14.73], [10.74, 14.08, 13.52], [9.83, 14.33, 6.04], [13.75, 10.68, 3.27], [10.38, 8.61, 2.37], [4.9, 10.14, 5.99], [12.49, 10.49, 14.31], [4.3, 7.63, 10.73], [13.4, 6.67, 3.96], [14.15, 13.45, 9.55], [3.1, 4.96, 8.5], [8.72, 10.71, 5.5], [3.61, 7.48, 3.57], [9.07, 4.23, 9.08], [6.71, 11.03, 14.64], [7.34, 8.18, 8.22], [10.3, 12.14, 2.09], [4.27, 2.99, 6.15], [1.02, 5.6, 11.06], [10.15, 11.46, 9.28], [3.86, 11.13, 11.88], [7.5, 9.52, 11.26], [4.73, 14.01, 14.35], [12.36, 11.81, 6.52], [1.73, 12.86, 5.49]], "Te": [[12.33, 1.29, 13.16], [10.12, 1.02, 2.17], [10.43, 0.44, 9.95], [9.42, 6.85, 13.51], [5.88, 5.45, 0.88], [9.56, 4.13, 0.23], [11.75, 4.98, 1.75], [14.55, 2.12, 0.79], [6.52, 1.99, 1.01], [6.22, 5.95, 10.97], [9.88, 9.46, 12.28], [1.96, 3.84, 1.75], [9.74, 5.16, 3.9], [14.52, 5.08, 7.19], [5.44, 4.63, 3.51], [11.97, 6.88, 10.23], [2.57, 4.91, 14.04], [1.58, 8.57, 8.88], [0.5, 8.8, 2.0], [4.71, 2.09, 11.03], [13.55, 14.24, 3.66], [11.22, 8.16, 6.69], [13.33, 5.99, 14.11], [10.64, 3.69, 7.16], [13.13, 2.29, 3.12], [7.08, 6.73, 6.06], [7.32, 2.59, 11.99], [0.75, 9.18, 6.36], [14.72, 11.34, 10.93]]}}, "density": {"method": "The volume that VASP's r²SCAN+rVV10 gave after the learned potential's quench.", "known_error": "It was about 4% under the measured density in 32 chalcogenide glasses and films.", "g_per_cm3": 4.7}, "thermal_conductivity": {"method": "Calculated by the harmonic theory of Allen and Feldman, in r²SCAN+rVV10 without spin, by our plane-wave PAW DFT code. That relaxed the cell's atoms again at its volume, to 0.003 eV/Å, and found its force constants by perturbation theory, at 300 eV and Γ. They were interpolated to 4×4×4 wavevectors, with the long-ranged forces of the Born charges. A mode's diffusivity sums its couplings to the others by the heat flux, and we gave that sum's delta function a Gaussian's standard deviation of 0.35 meV, which is four spacings of the lower half of the modes. The modes have Bose–Einstein statistics, and the structure is frozen at every temperature. Anharmonicity, the long free paths of sound waves, any electrons' heat and a film's interfaces are left out.", "known_error": "It usually reads low, and it failed its check on changes. For about 35 chalcogenide glasses and films at room temperature, it gave a median of about 0.75 of the measured value, and 0.6 to 1.15 for eight in ten. Most bulk selenides read about 0.7, as did Ge₂Sb₂Te₅, the best-measured film, while one laboratory's films and two Te-rich glasses mostly read high. It followed the changes among bulk Ge–Ga–Se glasses, but among like tellurides it did worse than assuming none. Other temperatures are unchecked, and many such glasses soften or crystallise below 600 K.", "at_300_k_w_per_m_k": 0.129, "along_x_y_and_z_at_300_k_w_per_m_k": [0.113, 0.118, 0.156], "by_temperature_w_per_m_k": {"100 K": 0.118, "150 K": 0.124, "200 K": 0.127, "250 K": 0.128, "300 K": 0.129, "400 K": 0.13, "500 K": 0.13, "600 K": 0.131}}, "dielectric_response": {"method": "Perturbation theory in r²SCAN+rVV10 by our DFT code, on one shifted k-point, with the ions' part from the harmonic modes at Γ. One soft mode can dominate that part in a cell.", "known_error": "These weren't checked against measurements, and defect levels in a quenched cell's gap can inflate them. In 99 chalcogenide cells the electronic constant was a median 6% above that of a method in VASP, and the static one 9%. In this cell, the program warned that the k-points may be too few for this response.", "electronic_dielectric_constant": 9.26, "static_dielectric_constant": 14.3, "mean_born_charges_e": {"As": 1.15, "Ge": 2.21, "Se": -1.32, "Te": -0.25}}, "run_times": ["r²SCAN+rVV10 relaxation, perturbation theory with a field and Allen–Feldman sums in our DFT code (99 atoms): 1,204 s on 16 vCPUs (AMD EPYC)."]}